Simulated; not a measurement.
{"formula": "NbRh3", "space_group": "Pm-3m", "property": "shifts of the vibrations at Γ with pressure", "method": {"name": "harmonic modes at Γ, from force constants by perturbation theory in r²SCAN, in cells with 2% less and more volume, with the shape and atoms relaxed", "program": "The DFT code, with our own scripts for the modes and their slopes", "known_error": "In our only test on a metal, Sb, the slope was nearly twice the measured one, while in 14 insulators without moments, half of 62 measured slopes, all under 10 cm⁻¹ per GPa, were met within 0.4."}, "notes": ["A Grüneisen parameter is −d ln ν/d ln V, and a slope is that times the frequency over the bulk modulus, both at zero pressure and 0 K.", "In our tests, two codes' Grüneisen parameters differed by up to 0.15 for lines above 170 cm⁻¹, and mostly by up to 0.4 for those from 90 to 150, and none under 90 was compared. For a line near 90 cm⁻¹ that pressure softens fast, they were −5.9 and −4.4.", "The k-points can move a metal's low modes far: in our tests a denser mesh raised one by half in one metal, and made a large imaginary one real in another.", "The remaining notes are on the crystal's structure and ground state.", "A real form can lie above another if it is made at high pressure or temperature. DFT can also misrank two forms, as r²SCAN puts rutile above anatase, and hcp Co above bcc."], "caution": "Some of these results are doubtful; see the notes after them.", "structure": {"cell": {"a": 3.866}, "sites": [["Nb", "1a", 0, 0, 0], ["Rh", "3c", 0, 0.5, 0.5]], "relaxed_in": "r²SCAN", "starting_structure": "a measured one from the Crystallography Open Database"}, "values": {"highest_mode_slope_cm-1_per_GPa": 2.0, "highest_mode_gruneisen_parameter": 2.51, "least_gruneisen_parameter_of_modes_from_50_cm-1": 2.5, "modes": [{"frequency_cm-1": 148, "symmetry": "T1u", "allowed_in": "infrared", "gruneisen_parameter": 3.7, "slope_cm-1_per_GPa": 2.0, "kinetic_energy_and_motion": "Nb 76%, Rh 24%"}, {"frequency_cm-1": 173, "symmetry": "T2u", "allowed_in": "neither Raman nor infrared", "gruneisen_parameter": 2.5, "slope_cm-1_per_GPa": 1.6, "kinetic_energy_and_motion": "Rh 100%"}, {"frequency_cm-1": 219, "symmetry": "T1u", "allowed_in": "infrared", "gruneisen_parameter": 2.51, "slope_cm-1_per_GPa": 2.0, "kinetic_energy_and_motion": "Rh 99%"}], "bulk_modulus_GPa": 274}, "ground_state": {"method": "r²SCAN", "program": "dft", "energy_above_hull_meV_per_atom": 7, "magnetic_order": "none"}, "notes_on_the_results": {"notes": ["If it's really a metal, free electrons largely hide the infrared lines.", "A separate calculation of its harmonic spectrum, by frozen waves, found no imaginary mode at its own wavevectors.", "The remaining notes are on the crystal's structure and ground state.", "The crystal lies 7 meV per atom above another structure of this formula, one from the Materials Project in space group P6_3/mmc."]}, "run_times": {"this_property": ["r²SCAN relaxation in a fixed cell, 3 runs (4 atoms, 3,456 k-points, 1 step): 6 to 8 s each on 4 vCPUs (AMD EPYC), summing to 22 s.", "r²SCAN DFPT Γ-point phonons with their ground state, 3 runs (4 atoms, 3,456 k-points): 2.1 to 3.1 min each on 16 vCPUs (AMD EPYC), summing to 7.7 min.", "Together these used 2.1 vCPU-hours."]}}